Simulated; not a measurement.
{"formula": "Pb4Zr2Sb2O13", "space_group": "Imm2", "property": "band gap", "method": {"name": "HSE06, without phonons or spin–orbit coupling, but for the values that name the coupling", "program": "dft", "known_error": "In our tests on 31 oxides and halides of Zn, Cd, Ga, In, Ge, Sn or Sb, HSE06's gap was nearly always narrower than the measured one, by 0.55 eV on average."}, "notes": ["The change that spin–orbit coupling makes to the gap is from HSE06 made self-consistent with it.", "Coordinates of k are in the reciprocal axes of the conventional cell."], "values": {"band_gap_eV": 2.52, "gap_type": "indirect", "valence_top_at": "zone-boundary point k = (0, 0, 1)", "conduction_bottom_at": "Γ", "least_direct_gap_eV": 3.39, "least_direct_gap_at": "Γ", "band_gap_with_spin_orbit_eV": 2.39, "least_direct_gap_with_spin_orbit_eV": 3.26}, "structure": {"cell": {"a": 7.544, "b": 7.581, "c": 10.687}, "sites": [["Pb", "4c", 0.2455, 0, 0], ["Pb", "4d", 0, 0.251, 0.2531], ["Zr", "4d", 0, 0.2518, 0.7529], ["Sb", "4c", 0.2505, 0, 0.5027], ["O", "2a", 0, 0, 0.1316], ["O", "2a", 0, 0, 0.4367], ["O", "2a", 0, 0, 0.8392], ["O", "2b", 0, 0.5, 0.0667], ["O", "2b", 0, 0.5, 0.6777], ["O", "8e", 0.2028, 0.313, 0.8792], ["O", "8e", 0.2053, 0.1885, 0.6265]], "relaxed_in": "r²SCAN", "starting_structure": "a calculated one from the Materials Project"}, "ground_state": {"method": "r²SCAN", "program": "dft", "energy_above_hull_meV_per_atom": 0, "band_gap_eV": 1.94, "band_gap_with_spin_orbit_eV": 1.81, "magnetic_order": "none"}, "run_times": {"this_property": ["HSE06 single point with band energies (21 atoms, 3×3×3 k-mesh, bands at 5 k-points): 49 s on 16 vCPUs (Intel Xeon).", "HSE06 single point with band energies (21 atoms, 16 k-points, bands at 1 k-point): 31 s on 16 vCPUs (Intel Xeon).", "HSE06+SOC single point with band energies (21 atoms, 16 k-points, bands at 1 k-point): 1.9 min on 32 vCPUs (Intel Xeon).", "Together these used 81 vCPU-minutes."]}}